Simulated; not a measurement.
{"formula": "Zn4Ga4Sn", "space_group": "C2/m", "property": "plasma frequency and Fermi velocity", "method": {"name": "r²SCAN", "program": "The DFT code and BoltzTraP2 26.3.1", "known_error": "In our tests on 28 metals, its plasma frequencies missed the measured ones by 13% in the median and were mostly too high, most of all in the magnets Fe and FeSn, at 1.7 and 2.6 times the measured."}, "notes": ["BoltzTraP2 interpolated the bands from 8330 irreducible k-points. The sums over the Fermi surface are at 300 K, without spin–orbit coupling. The plasma frequency is Drude's, unscreened. All electrons are taken to have one mean free path λ, which isn't calculated. Correlations that make electrons heavier are left out.", "The remaining notes are on the crystal's structure and ground state.", "r²SCAN puts grey tin, the reference for Sn, about 0.1 eV per atom too far below white tin, the metal (against the real difference in Mehl et al., arXiv:2010.07168). So a metal's formation energy can be about 0.1 eV too high for each Sn atom, as our fit to measured intermetallics also finds, with a wide scatter. That changes its energy above the hull only where elemental Sn is a competing phase."], "caution": "The crystal's structure or ground state is in some doubt; see the notes after the results.", "values": {"plasma_frequency_eV": 8.27, "rms_fermi_velocity_1e5_m_per_s": 12.2, "resistivity_times_mean_free_path_1e-16_ohm_m2": 9.46, "lowest_plasma_frequency_eV": 7.08, "highest_plasma_frequency_eV": 9.34, "resistivity_times_mean_free_path_along_best_axis_1e-16_ohm_m2": 7.6, "resistivity_times_mean_free_path_along_worst_axis_1e-16_ohm_m2": 12.4}, "structure": {"cell": {"a": 8.013, "b": 9.81, "c": 4.207, "beta": 105.58}, "sites": [["Zn", "4g", 0, 0.3693, 0], ["Zn", "4i", 0.3346, 0, 0.4287], ["Ga", "8j", 0.1664, 0.1991, 0.6954], ["Sn", "2a", 0, 0, 0]], "relaxed_in": "r²SCAN", "starting_structure": "a calculated one from the Alexandria database"}, "ground_state": {"method": "r²SCAN", "program": "dft", "energy_above_hull_meV_per_atom": 100, "magnetic_order": "none"}, "notes_on_the_results": {"notes": ["The plasma frequency is 9.34 eV at 10° from the normal to the ab plane, 8.23 along b and 7.08 at 10° from a, with a root mean square of 8.27. On their own k-mesh, these sums have 0.31 states per eV and atom at the Fermi level.", "The resistivity times λ is 7.60 × 10⁻¹⁶ Ω m² at 9° from the normal to the ab plane, 9.53 along b and 12.4 at 9° from a, with a harmonic mean of 9.46.", "The remaining notes are on the crystal's structure and ground state.", "The crystal's relaxation moved far from the starting structure."]}, "run_times": {"this_property": ["r²SCAN single point with band energies, 13 runs (9 atoms, 288 k-points): from 10 s (bands at 140 k-points) to 52 s (bands at 2,083 k-points) on 16 vCPUs (AMD EPYC), summing to 6.0 min.", "BoltzTraP2, band interpolation and Boltzmann transport, 4 runs (9 atoms, 6 bands): from 12 s (140 irreducible k-points) to 76 s (2,950 irreducible k-points) on 4 vCPUs (AMD EPYC), summing to 1.9 min.", "BoltzTraP2, band interpolation and Boltzmann transport (9 atoms, 6 bands, 8,330 irreducible k-points): 3.4 min on 32 vCPUs (Intel Xeon).", "Together these used 3.5 vCPU-hours."]}}